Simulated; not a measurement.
{"formula": "CsRu(PO4)2", "space_group": "P-3", "property": "refractive index and optical absorption", "method": {"name": "r²SCAN by independent particles, moved to HSE06's gap, without excitons, local fields, phonons or spin–orbit coupling", "program": "dft", "known_error": "We have no test on magnets, and in our tests on 54 other crystals with direct gaps over 1.2 eV, it missed the refractive index measured below the gap by 3% on average."}, "notes": ["The onsets share the error of HSE06's gap. In our one test on a magnet of a 4d or 5d metal HSE06's gap was about 2 eV wider than the measured one, and in 44 magnetic insulators of 3d metals it missed by 0.7 eV on average.", "The remaining notes are on the crystal's structure and ground state.", "r²SCAN can choose the wrong magnetic order, or give one to a crystal that really has none."], "caution": "Some of these results are doubtful; see the notes after them.", "values": {"refractive_index_at_long_wavelengths": 2.05, "electronic_permittivity": 4.2, "refractive_index_at_589_nm": 2.41, "refractive_index_at_589_nm_by_polarisation": {"across c": 2.48, "along c": 2.27}, "birefringence_at_long_wavelengths": 0.05, "birefringence_at_589_nm": 0.289, "abbe_number": null, "onset_of_direct_absorption_at_1_per_μm_eV": 2.18, "onset_above_band_gap_eV": 0.13, "onset_of_direct_absorption_at_10_per_μm_eV": 2.46, "direct_absorption_at_589_nm_per_μm": 0, "efficiency_of_an_ideal_solar_cell_0.5_μm_thick_by_direct_absorption_percent": 17.4}, "structure": {"cell": {"a": 4.852, "c": 9.147}, "sites": [["Cs", "1a", 0, 0, 0], ["Ru", "1b", 0, 0, 0.5], ["P", "2d", "1/3", "2/3", 0.3155], ["O", "2d", "1/3", "2/3", 0.1532], ["O", "6g", 0.0565, 0.3484, 0.377]], "relaxed_in": "r²SCAN", "starting_structure": "a calculated one, made by putting other elements into a structure from the Materials Project or the Crystallography Open Database and relaxing it with the learned potential PET-OMat"}, "ground_state": {"method": "r²SCAN", "program": "dft", "energy_above_hull_meV_per_atom": 0, "magnetic_order": "antiferromagnetic"}, "notes_on_the_results": {"notes": ["Every transition is moved up by 1.11 eV, which makes the least direct gap 2.16 eV, as in HSE06. The band gap in HSE06 is 2.05 eV, and without phonons nothing is absorbed between the two.", "The transition across r²SCAN's least direct gap is forbidden or nearly so: its Kane energy 2|p|²/m is under 0.01 eV. No transition at that point up to 3.0 eV higher has a mean Kane energy of 1 eV.", "Some polarisation reaches 1 per μm at 2.17 eV, and at 2.48 eV all of them do, a spread of 0.31 eV. By axis, it is first reached at 2.18 eV across c and 2.47 eV along c.", "Up to 9 eV, the mean ε₂, smoothed by 0.1 eV, has 7 peaks, of which the lowest in energy and the most prominent are 5.3 at 3.3 eV, 2.6 at 5.2 eV, 2.0 at 5.9 eV and 3.0 at 6.9 eV.", "The mean index rises by 0.5217 from 656 to 486 nm, for an Abbe number of 2.7, which doesn't count, since the crystal absorbs at or near those wavelengths.", "Sunlight (AM1.5G) offers 13.5 mA/cm² above the band gap of 2.05 eV, of which a film 500 nm thick on a mirror, with no reflection at its front, absorbs 10.8 by direct transitions. With only the radiative loss of a perfect absorber with that gap, a film's efficiency would be 17.4%. That is as uncertain as the absorption near the edge.", "The shift exceeds the gap that it corrects, so the strength of the absorption near the edge is uncertain. Where that absorption is strong, the index is uncertain too, even at long wavelengths. In a magnet one shift for all transitions is crude, and those within an ion's own shell, which colour many such crystals, are missing. Its magnetic order, with its orbitals, has less symmetry than the given structure, and so adds to any difference between polarisations. Domains, or warmth, would average that part out.", "The order of its spins splits polarisations that the given structure makes alike, so the spread of the onsets is unsure, and the birefringence may owe something to that order.", "The remaining notes are on the crystal's structure and ground state.", "A non-collinear magnetic order, of which none was calculated, is likely to be lower.", "Without a U, the gap in r²SCAN of a compound with moments on an open d shell can be several times too narrow.", "The ground state leaves out spin–orbit coupling, which is strong on Ru, and can change or remove the moments, and with them the order and any gap."]}, "run_times": {"this_property": ["HSE06 single point with band energies (24 atoms, 30 k-points, bands at 9 k-points, spin-polarised): 45 s on 16 vCPUs (AMD EPYC).", "r²SCAN single point with independent-particle optics (24 atoms, 128 k-points, 171 bands, k·p interpolation between the k-points, spin-polarised): 87 s on 16 vCPUs (AMD EPYC).", "r²SCAN single point with independent-particle optics (24 atoms, 128 k-points, 1 k-point for the optics, 42 empty bands, spin-polarised): 23 s on 16 vCPUs (AMD EPYC).", "Together these used 41 vCPU-minutes."]}}